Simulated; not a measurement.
{"material": "amorphous SiO₂/largely crystalline HfO₂ with an oxide layer of 50% Ca and 50% Sm", "family": "dipole layers between amorphous silica and largely crystalline hafnia", "design": {"dopant": "Sm", "codopant": "Ca", "share": 50}, "added_cations_1e14_per_cm2": {"Ca": 3.63, "Sm": 3.63}, "method": "Learned potentials made this structure. NEP89 quenched the two films, and PET-MAD relaxed them, and then, with every mass set to 25 u, melted the middle of the stack at 5000 K, held it at 3200 K for 4.5 ps, cooled it to 1400 K in 9 ps and then to 100 K, and relaxed it. r²SCAN in our DFT code at 500 eV (PAW, Γ point, dipole correction) then relaxed it for up to 12 steps, towards 0.12 eV/Å. Atoms tagged 0 stayed where the potentials put them, and those tagged 2 moved as one body. The undoped stacks' and crystalline oxides' values were calculated beforehand in our DFT code, with the same PAW files. A threshold shift is the vacuum step of a blank, which is the same stack with a layer of HfO₂, less this stack's. The learned potential is poor for open 4f shells, so it melted Y in place of Sm, and only the DFT relaxation tells the two apart. There Sm is trivalent, with its 4f electrons held in the core, so their levels are left out of the gap.", "check_against_measurements": "This method missed its check: for six elements, differences between mean shifts were 0.32 V off, where 0.25 was allowed and predicting no change gives 0.44. That supports a large change's direction, and not its size. The other quantities are unchecked. No measured shift was compared for Ca. No measured shift was compared for Sm.", "limits": "There is no silicon channel, gate metal or fixed charge, and the layer was put at the interface by hand. The potentials have no explicit long-range electrostatics. PET-MAD's energies favour large dipoles more than r²SCAN's do, so it probably exaggerates differences between layers. The slab's free faces can set its gap. The melt's height is fixed by an assumed volume for each oxide, which the added thickness mostly repeats.", "note": "This is one small glass. Its step scatters from glass to glass by 0.6 to 1.2 V, depending on the layer, so only the mean of many is a prediction. A state's shares are as our DFT code divides it among the atoms, and another division would give other shares.", "caution": "Some of these results are doubtful; see the notes after them.", "zero_of_the_shifts": "The blank only adds HfO₂ to HfO₂, which should shift nothing, yet its vacuum step lies 0.26 ± 0.05 V from that of the stack with no layer, for an unknown cause. So the zero of these shifts is unsure by about that much, and those from the blank were mostly more negative than the measured ones.", "threshold_shift_of_all_cells_V": {"mean": -0.645, "standard_error": 0.078, "cells": 128, "mean_from_the_stack_with_no_layer": -0.38}, "r2SCAN": {"vacuum_step_hafnia_less_silica_eV": -1.264, "slab_gap_eV": 3.863, "highest_filled_state_shares": {"Si": 0.03, "O": 0.96, "Hf": 0.0, "Sm": 0.01, "Ca": 0.0}, "lowest_empty_state_shares": {"Si": 0.0, "O": 0.43, "Hf": 0.57, "Sm": 0.0, "Ca": 0.0}, "threshold_shift_V": -0.52, "largest_force_left_eV_per_angstrom": 0.497, "dopants": {"Ca": {"effective_coordination_number": 4.65, "oxygen_bond_angstrom": 2.378, "share_of_its_oxygens_on_Si": 0.59, "share_of_its_oxygens_on_Hf": 0.47}, "Sm": {"effective_coordination_number": 5.34, "oxygen_bond_angstrom": 2.344, "share_of_its_oxygens_on_Si": 0.75, "share_of_its_oxygens_on_Hf": 0.35}}, "Si_O_Si_bridges": 40, "oxygens_on_one_Si": 16, "O_O_bonds": 0}, "structure_from_the_learned_potentials": {"cell_angstrom": [10.5, 10.5, 29.0], "elements": "Si Si Si O O Si O Si O O O O O Si O Si O Si O O O Si O O Si O O O O O Si Si Si O Si Si O Si O O O O Si O Si O O O O O Si Si O O O Si Si O O O Si O O Si O O O O O O O O O O Hf O Hf Hf Hf O O Hf O O O O O O Hf Hf O Hf Hf O O Hf Hf O O Hf Hf Hf O O O Hf O Hf O Hf Hf O O O O O Hf O O Hf O O O O O O O O O O Hf O O O O O Hf O O Hf O O O Hf Sm Sm O O O O O O Ca O O Ca O Ca O Sm Sm Ca", "tags": "011111111000010101011101111100100011001111100111110000000001000010010111211122221121122112212122121221212111221211121122111121211211222121222221111111111111111111", "positions_angstrom": [[6.223, 4.49, 6.587], [5.986, 4.471, 9.601], [8.883, 2.26, 10.864], [3.294, 4.909, 14.261], [9.557, 5.171, 14.757], [0.993, 5.626, 11.067], [1.06, 4.785, 9.646], [3.508, 5.858, 12.984], [10.27, 5.388, 12.117], [4.187, 0.811, 5.936], [7.568, 8.087, 6.038], [6.368, 3.982, 8.115], [7.666, 4.291, 5.839], [6.351, 6.618, 12.557], [9.73, 7.758, 7.519], [3.42, 10.378, 11.539], [4.166, 2.169, 8.13], [8.12, 0.902, 15.022], [9.373, 4.705, 7.773], [7.15, 2.202, 14.839], [4.481, 9.844, 12.672], [4.525, 8.59, 13.734], [4.89, 8.663, 6.391], [3.38, 7.444, 13.365], [9.239, 5.912, 13.335], [5.006, 5.871, 9.529], [7.305, 5.477, 9.915], [7.06, 10.34, 10.962], [3.679, 10.112, 8.23], [10.27, 10.38, 7.247], [7.46, 0.163, 9.424], [9.988, 9.17, 8.26], [6.169, 7.696, 6.847], [6.127, 0.39, 8.412], [6.348, 6.806, 9.705], [3.369, 3.235, 14.38], [9.416, 6.224, 5.49], [9.2, 7.764, 5.984], [9.847, 1.382, 11.808], [2.38, 0.942, 12.071], [5.03, 5.688, 12.416], [0.172, 9.4, 11.481], [1.223, 8.732, 10.479], [8.571, 9.499, 8.938], [10.389, 3.931, 8.786], [6.6, 7.53, 11.179], [8.314, 1.519, 9.493], [5.353, 3.352, 10.509], [1.078, 7.142, 10.624], [9.392, 7.522, 13.475], [9.216, 4.729, 6.143], [3.746, 9.859, 6.61], [6.428, 7.874, 8.47], [5.076, 3.48, 5.981], [2.205, 9.547, 6.069], [0.645, 10.102, 5.913], [0.906, 2.618, 6.244], [0.977, 9.071, 8.881], [0.717, 1.18, 5.442], [2.45, 5.283, 11.833], [3.995, 2.358, 6.51], [5.842, 6.102, 6.549], [2.51, 2.918, 6.118], [4.596, 0.791, 8.893], [4.325, 0.807, 10.492], [0.59, 2.769, 7.864], [10.373, 3.712, 5.567], [2.771, 9.107, 10.817], [10.183, 8.895, 5.218], [7.718, 2.844, 11.786], [5.978, 7.824, 13.61], [4.345, 2.695, 13.189], [9.763, 4.727, 21.959], [3.172, 1.406, 19.07], [9.838, 4.711, 19.231], [1.032, 8.328, 19.538], [1.014, 0.592, 22.252], [6.263, 8.5, 23.349], [2.759, 3.253, 23.352], [6.263, 9.974, 21.96], [9.656, 3.444, 10.105], [9.764, 1.779, 19.53], [6.262, 2.001, 21.767], [9.768, 8.394, 17.542], [4.751, 3.497, 19.966], [4.511, 1.957, 23.725], [1.013, 1.962, 23.725], [6.043, 1.338, 18.196], [6.587, 2.64, 19.66], [9.762, 3.255, 23.352], [2.764, 9.977, 21.966], [9.456, 7.99, 19.45], [6.26, 3.252, 23.351], [7.619, 10.397, 16.18], [1.013, 7.21, 23.725], [9.766, 8.504, 23.354], [3.983, 8.097, 16.893], [2.763, 2.004, 21.766], [3.522, 7.901, 18.945], [4.512, 0.59, 22.251], [4.51, 5.838, 22.245], [7.356, 10.325, 18.126], [6.266, 7.25, 21.763], [4.461, 9.898, 20.294], [8.008, 1.957, 23.723], [2.506, 9.79, 19.545], [0.744, 3.209, 19.788], [0.435, 10.483, 16.715], [8.014, 7.207, 23.718], [1.012, 5.843, 22.249], [5.523, 8.274, 19.839], [1.009, 4.404, 23.778], [7.887, 0.906, 20.054], [1.535, 1.583, 16.797], [5.034, 6.243, 20.037], [4.511, 4.398, 23.773], [1.824, 6.578, 18.588], [0.908, 0.502, 20.151], [9.769, 2.006, 21.768], [2.763, 8.502, 23.352], [9.517, 3.209, 17.788], [0.658, 9.676, 14.958], [2.223, 7.176, 16.67], [7.576, 8.791, 19.57], [8.011, 4.399, 23.774], [8.4, 3.403, 20.039], [9.765, 9.976, 21.965], [0.243, 5.648, 17.651], [6.558, 4.043, 18.101], [6.262, 4.724, 21.96], [2.743, 3.097, 19.91], [2.91, 4.74, 18.578], [4.514, 7.205, 23.718], [2.761, 7.254, 21.765], [9.773, 7.256, 21.766], [9.428, 0.41, 18.096], [8.011, 5.839, 22.247], [8.579, 6.224, 19.686], [2.76, 4.726, 21.963], [8.012, 0.588, 22.252], [4.515, 9.647, 23.776], [8.011, 9.648, 23.777], [1.015, 9.652, 23.782], [4.929, 5.105, 18.452], [0.661, 0.919, 13.431], [8.63, 9.219, 12.15], [7.929, 0.13, 13.592], [4.303, 9.192, 15.203], [2.492, 9.812, 17.502], [0.866, 5.768, 20.181], [1.819, 2.734, 14.18], [5.629, 9.073, 17.925], [7.838, 3.847, 16.228], [5.022, 6.422, 16.989], [9.684, 1.371, 15.313], [0.079, 7.36, 15.66], [7.621, 5.726, 12.965], [3.304, 3.023, 11.176], [3.938, 2.907, 15.853], [6.316, 1.688, 12.69], [3.781, 1.152, 17.029], [0.616, 3.523, 16.114]]}, "structure_after_r2SCAN": {"cell_angstrom": [10.5, 10.5, 29.0], "elements": "Si Si Si O O Si O Si O O O O O Si O Si O Si O O O Si O O Si O O O O O Si Si Si O Si Si O Si O O O O Si O Si O O O O O Si Si O O O Si Si O O O Si O O Si O O O O O O O O O O Hf O Hf Hf Hf O O Hf O O O O O O Hf Hf O Hf Hf O O Hf Hf O O Hf Hf Hf O O O Hf O Hf O Hf Hf O O O O O Hf O O Hf O O O O O O O O O O Hf O O O O O Hf O O Hf O O O Hf Sm Sm O O O O O O Ca O O Ca O Ca O Sm Sm Ca", "tags": "011111111000010101011101111100100011001111100111110000000001000010010111211122221121122112212122121221212111221211121122111121211211222121222221111111111111111111", "positions_angstrom": [[6.223, 4.49, 6.587], [5.9, 4.501, 9.58], [8.761, 2.274, 10.724], [3.016, 5.218, 14.248], [9.183, 5.122, 14.578], [0.738, 5.756, 11.022], [0.942, 4.953, 9.592], [3.22, 6.092, 12.929], [9.959, 5.391, 11.958], [4.187, 0.811, 5.936], [7.568, 8.087, 6.038], [6.368, 3.982, 8.115], [7.666, 4.291, 5.839], [6.067, 6.732, 12.523], [9.73, 7.758, 7.519], [3.348, 10.463, 11.446], [4.166, 2.169, 8.13], [7.607, 1.096, 14.809], [9.373, 4.705, 7.773], [6.688, 2.43, 14.627], [4.371, 10.017, 12.639], [4.318, 8.755, 13.677], [4.89, 8.663, 6.391], [3.119, 7.684, 13.288], [8.906, 5.873, 13.16], [4.912, 5.885, 9.42], [7.182, 5.526, 9.954], [6.994, 10.399, 10.858], [3.679, 10.112, 8.23], [10.27, 10.38, 7.247], [7.461, 0.168, 9.352], [9.988, 9.17, 8.26], [6.169, 7.696, 6.847], [6.127, 0.39, 8.412], [6.221, 6.837, 9.701], [2.997, 3.556, 14.262], [9.416, 6.224, 5.49], [9.2, 7.764, 5.984], [9.479, 1.295, 11.778], [2.326, 1.077, 11.892], [4.712, 5.87, 12.331], [0.237, 9.626, 11.505], [1.158, 8.831, 10.496], [8.571, 9.499, 8.938], [10.389, 3.931, 8.786], [6.338, 7.608, 11.151], [8.286, 1.551, 9.321], [5.134, 3.447, 10.488], [0.737, 7.292, 10.675], [9.062, 7.469, 13.324], [9.216, 4.729, 6.143], [3.746, 9.859, 6.61], [6.428, 7.874, 8.47], [5.076, 3.48, 5.981], [2.205, 9.547, 6.069], [0.645, 10.102, 5.913], [0.906, 2.618, 6.244], [0.977, 9.071, 8.881], [0.717, 1.18, 5.442], [2.181, 5.487, 11.798], [3.995, 2.358, 6.51], [5.842, 6.102, 6.549], [2.51, 2.918, 6.118], [4.596, 0.791, 8.893], [4.34, 0.843, 10.473], [0.59, 2.769, 7.864], [10.373, 3.712, 5.567], [2.735, 9.125, 10.811], [10.183, 8.895, 5.218], [7.606, 3.07, 11.456], [5.727, 7.915, 13.624], [4.02, 2.995, 13.142], [9.093, 4.695, 21.563], [2.369, 1.49, 18.473], [9.18, 4.695, 18.974], [0.246, 8.394, 18.994], [0.344, 0.56, 21.856], [5.592, 8.468, 22.952], [2.088, 3.221, 22.955], [5.592, 9.942, 21.563], [9.87, 3.267, 10.121], [9.148, 1.776, 19.167], [5.592, 1.969, 21.37], [8.365, 8.395, 17.304], [4.087, 3.423, 19.521], [3.84, 1.925, 23.328], [0.342, 1.93, 23.328], [5.499, 1.187, 17.846], [5.935, 2.556, 19.228], [9.092, 3.223, 22.955], [2.094, 9.945, 21.569], [8.67, 7.834, 19.166], [5.589, 3.22, 22.954], [7.028, 10.562, 15.88], [0.342, 7.178, 23.328], [9.095, 8.472, 22.957], [3.321, 8.087, 16.6], [2.093, 1.972, 21.369], [2.818, 7.991, 18.602], [3.842, 0.558, 21.854], [3.84, 5.806, 21.848], [6.913, 10.118, 17.801], [5.595, 7.218, 21.366], [3.768, 10.016, 19.842], [7.338, 1.925, 23.326], [1.815, 9.869, 19.096], [0.086, 3.248, 19.564], [-0.09, 10.662, 16.252], [7.343, 7.175, 23.322], [0.342, 5.811, 21.852], [4.851, 8.296, 19.539], [0.338, 4.372, 23.381], [7.305, 0.831, 19.648], [1.216, 1.452, 15.663], [4.326, 6.232, 19.567], [3.841, 4.366, 23.376], [1.154, 6.653, 18.288], [0.279, 0.536, 19.787], [9.098, 1.974, 21.371], [2.093, 8.47, 22.955], [9.111, 3.276, 17.454], [-0.24, 9.67, 14.625], [1.517, 7.22, 16.366], [6.914, 8.75, 19.485], [7.34, 4.367, 23.377], [7.741, 3.327, 19.602], [9.095, 9.944, 21.568], [-0.649, 5.978, 17.467], [5.913, 3.995, 17.701], [5.591, 4.692, 21.563], [2.077, 3.089, 19.517], [2.17, 4.746, 18.205], [3.844, 7.173, 23.321], [2.091, 7.222, 21.368], [9.103, 7.224, 21.369], [8.971, 0.443, 17.694], [7.341, 5.807, 21.85], [7.774, 6.074, 19.536], [2.089, 4.694, 21.566], [7.342, 0.556, 21.855], [3.844, 9.615, 23.38], [7.341, 9.616, 23.38], [0.344, 9.62, 23.385], [4.236, 5.019, 18.008], [0.547, 1.085, 13.269], [8.585, 9.425, 12.218], [7.408, 0.35, 13.396], [3.917, 9.392, 15.1], [1.83, 9.875, 17.082], [0.189, 5.81, 19.84], [1.487, 3.168, 13.78], [5.109, 8.923, 17.634], [7.392, 4.043, 15.943], [4.294, 6.4, 16.61], [9.161, 1.561, 15.117], [-0.767, 7.463, 15.575], [7.26, 5.729, 12.907], [3.005, 3.234, 11.104], [3.377, 3.168, 15.785], [5.989, 1.964, 12.351], [3.491, 1.097, 16.544], [0.177, 3.619, 15.718]]}, "notes_on_the_results": {"known_limit": "Where our DFT code holds a lanthanide's 4f shell in the core, it uses pslibrary's PAW files with an added f projector. That projector was set by agreement with VASP, so a repeat in VASP isn't wholly independent. "}, "run_times": ["melt and quench of 2 cells with the learned potential PET-MAD, 64 runs (162 atoms): 2,143 to 5,808 s each on 4 vCPUs (AMD EPYC, Intel Xeon).", "r²SCAN relaxation in our DFT code, 128 runs (162 atoms): 126 to 911 s each on 16 vCPUs (AMD EPYC, Intel Xeon).", "HSE06 single point in our DFT code, 4 runs (162 atoms): 661 to 1,191 s each on 16 vCPUs (AMD EPYC, Intel Xeon)."]}